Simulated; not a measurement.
{"material": "amorphous Ta₂O₅", "defect": "interstitial O", "method": "These results are calculated by density functional theory, in the hybrid HSE06 unless a key names another functional. The film is modelled by 6 periodic cells, with no surface, which were chosen from 8 for a low energy and a wide gap. First the learned potential PET-MAD-S 1.6 quenched them from the melt at about 70 K/ps, with springs to keep hot anions from pairing. r²SCAN then aged each by keeping whichever of over 100 local disturbances lowered it, and r²SCAN+rVV10 relaxed it to zero stress. Plain r²SCAN then relaxed its atoms once more. Each site is a random hollow of a cell. The film only relaxes about the defect, and isn't melted or annealed with it. The search can move the defect by a bond or more, and to another place at each charge. Our plane-wave PAW DFT code relaxed each charge at fixed volume and spin, first in r²SCAN (500 eV) from distorted starts and from the neighbouring charges' structures, and then in HSE06 (450 eV) from the best of those, at Γ. Spin–orbit coupling and zero-point motion are left out. Charged cells have Kumagai and Oba's correction, and vertical levels that of Gake et al., both in our own code, with the film's dielectric constants from perturbation theory in r²SCAN, at Γ in one to three of its cells.", "known_error": "In our tests, mostly on vacancies, H and main-group guests in oxides and nitrides, a site's thermodynamic level in HSE06 moved by 0.05 eV in VASP at the same structures (root mean square), by 0.2 in a cell four times as large, and by 0.2 with 60% more starts, which moved a mean of six sites by 0.1. Most hardly moved, and a few by 1 eV or more. Those starts moved HSE06's vertical levels by 0.4 eV, and formation energies in both HSE06 and r²SCAN by 0.2, apart from two sites in Si₃N₄. Where we compared them, HSE06's gaps of such cells lay from about 1.5 eV under measured ones (SiO₂ and AlN) to about 1 over (Nb₂O₅), so whether a level near an edge is in a real film's gap isn't settled.", "check_against_measurements": "In HSE06, eleven vertical levels in amorphous oxides were 0.9 eV from measured absorption, photoemission and detrapping energies (root mean square), which misses our bar of 0.6, though an absorption also has the attraction that these leave out. The error in a change was 1.2 eV, against 2.1 for predicting none. HSE06's thermodynamic levels in two silicate glasses failed against redox potentials in melts: under 80% of pairs were in order, and changes were worse than predicting none. A melt compensates each charge and these cells don't, and the errors follow the defect's charge, by about 1 eV for each unit.", "definitions": "A level is the Fermi level at which two relaxed charges are equal in energy, whatever barrier lies between them. A vertical level keeps the atoms of its first charge, and has no attraction between electron and hole. Each method's edges are its own highest filled and lowest empty levels of the same cell with nothing added. They can be tail states, and they and the film's own traps can lie on the miscoordinated atoms that a fast quench leaves. U is the level at which a charge gains an electron less that at which it loses one. It is given only at sites where every carrier is on or beside the defect, so its mean needn't be the difference of the mean levels. A carrier counts as spread if under about half of it lies in a sphere of 15 atoms' volume. So small a cell can't hold a shallow, hydrogen-like state. A state with no unpaired electron is spin-restricted. Each method has its own state of each charge, which is the lowest that it found, except that one with a spread carrier has to be 0.7 eV lower to count, and one with a carrier trapped elsewhere 0.5 eV. Charges that weren't tried can be lower, as the film itself can trap further carriers. A bond is any contact within 0.45 Å of the covalent radii's sum that no third atom bridges at over 80°. Formation energies have the Fermi level at the method's own valence edge, and exchange atoms with O₂ molecules. They leave out what the glass itself gained, where undoing the defect shows a gain. An atom's spin or share is that in its Voronoi cell.", "charges_tried": ["+1", "0", "−1", "−2"], "site": "6 of 6", "place_angstrom": [3.17, 7.93, 0.21], "the_host_cells_atoms_by_number_of_bonds_in_r2scan": {"O": {"2": 54, "3": 21}, "Ta": {"4": 1, "5": 9, "6": 18, "7": 2}}, "structure_before_relaxing_made_from_the_r2scan_host": {"lattice_angstrom": [[11.771, -0.259, -0.158], [-0.258, 11.714, 0.072], [-0.147, 0.063, 10.835]], "positions_angstrom": {"O1": [6.88, 5.65, 2.78], "O2": [3.8, 0.93, 8.19], "O3": [10.75, 1.14, 3.87], "O4": [6.19, 8.53, 7.12], "O5": [8.62, 11.17, 3.33], "O6": [0.07, 5.25, 7.31], "O7": [11.25, 5.93, 4.68], "O8": [5.7, 2.17, 9.89], "O9": [7.59, 6.25, 7.73], "O10": [4.79, 5.9, 7.98], "O11": [0.36, 3.97, 9.86], "O12": [8.88, 4.71, 0.42], "O13": [8.34, 9.63, 6.53], "O14": [4.68, 4.22, 3.54], "O15": [10.03, 8.7, 3.91], "O16": [6.92, 3.32, 1.42], "O17": [3.72, 3.0, 0.75], "O18": [0.02, 7.33, 10.18], "O19": [7.99, 8.76, 2.0], "O20": [2.47, 4.02, 6.28], "O21": [2.38, 10.32, 9.46], "O22": [5.54, 10.63, 3.24], "O23": [1.29, 1.76, 7.26], "O24": [2.24, 11.01, 6.67], "O25": [1.93, 5.25, 3.95], "O26": [4.18, 1.75, 5.39], "O27": [5.2, 10.63, 8.81], "O28": [0.22, 9.36, 5.98], "O29": [8.71, 3.28, 3.51], "O30": [5.91, 9.42, 0.52], "O31": [2.63, 3.12, 8.89], "O32": [11.24, 0.87, 9.79], "O33": [4.19, 6.58, 5.5], "O34": [7.0, 7.18, 4.82], "O35": [10.67, 11.43, 1.7], "O36": [6.95, 1.12, 4.34], "O37": [3.32, 9.97, 1.47], "O38": [2.08, 2.46, 3.25], "O39": [4.24, 0.28, 0.14], "O40": [1.94, 1.11, 10.06], "O41": [7.75, 3.27, 7.35], "O42": [1.88, 0.48, 1.67], "O43": [-0.07, 3.37, 5.35], "O44": [5.27, 11.01, 6.23], "O45": [9.28, 1.61, 5.73], "O46": [8.77, 1.92, 9.84], "O47": [9.37, 9.86, 0.3], "O48": [9.12, 7.62, 10.1], "O49": [10.74, 8.2, 1.55], "O50": [4.25, 6.86, 3.08], "O51": [7.81, 0.35, 7.66], "O52": [9.7, 5.87, 2.59], "O53": [6.9, 6.97, 10.6], "O54": [10.74, 9.3, 8.57], "O55": [1.86, 6.74, 6.01], "O56": [1.03, 7.52, 3.08], "O57": [8.87, 1.57, 1.63], "O58": [0.51, 10.06, 0.28], "O59": [6.21, 4.84, 5.71], "O60": [0.43, 10.75, 3.52], "O61": [9.99, 5.4, 8.98], "O62": [2.64, 8.86, 4.65], "O63": [4.86, 3.24, 7.58], "O64": [4.79, 1.31, 2.74], "O65": [1.16, 0.84, 4.98], "O66": [9.68, 7.58, 6.49], "O67": [11.65, 2.16, 1.5], "O68": [6.76, 0.35, 0.83], "O69": [10.55, 11.29, 6.5], "O70": [6.91, 4.48, 9.39], "O71": [3.49, 8.67, 7.61], "O72": [2.02, 6.32, 8.67], "O73": [3.15, 11.3, 4.21], "O74": [10.78, 2.15, 7.67], "O75": [7.52, 9.66, 9.23], "Ta76": [7.51, 8.73, 10.9], "Ta77": [8.28, 4.61, 2.24], "Ta78": [7.33, 2.0, 0.21], "Ta79": [5.55, 5.86, 4.2], "Ta80": [9.51, 9.79, 2.37], "Ta81": [8.82, 1.89, 7.7], "Ta82": [6.67, 10.31, 7.66], "Ta83": [0.74, 2.27, 9.05], "Ta84": [7.74, 7.66, 6.42], "Ta85": [3.79, 2.84, 2.63], "Ta86": [1.61, 10.39, 4.97], "Ta87": [8.26, 5.8, 9.72], "Ta88": [5.14, 0.19, 4.53], "Ta89": [2.67, 7.04, 4.08], "Ta90": [10.46, 1.18, 0.57], "Ta91": [0.7, 1.01, 3.05], "Ta92": [11.39, 1.3, 5.82], "Ta93": [3.27, 2.45, 6.86], "Ta94": [0.82, 4.99, 5.5], "Ta95": [3.26, 6.86, 7.36], "Ta96": [0.15, 5.69, 9.08], "Ta97": [8.71, 1.35, 3.82], "Ta98": [3.45, 10.6, 8.03], "Ta99": [10.39, 9.36, 6.75], "Ta100": [3.81, 2.0, 9.96], "Ta101": [5.1, 10.8, 1.44], "Ta102": [10.8, 8.6, 10.43], "Ta103": [10.94, 7.14, 3.25], "Ta104": [6.14, 4.61, 7.6], "Ta105": [2.13, 10.98, 0.42], "O106": [3.17, 7.93, 0.21]}}, "gap_in_hse06_ev": 4.88, "gap_in_r2scan_ev": 3.79, "levels": [{"charges": "+1/0", "above_valence_edge_in_hse06_ev": 2.15, "below_conduction_edge_in_hse06_ev": 2.73, "above_valence_edge_in_r2scan_ev": 1.27}, {"charges": "0/−1", "above_valence_edge_in_hse06_ev": 2.2, "below_conduction_edge_in_hse06_ev": 2.68, "above_valence_edge_in_r2scan_ev": 1.27, "notes_on_hse06": ["Here neither charge is the lowest anywhere in the gap."]}, {"charges": "−1/−2", "above_valence_edge_in_hse06_ev": 1.43, "below_conduction_edge_in_hse06_ev": 3.44, "above_valence_edge_in_r2scan_ev": 0.72}, {"charges": "0/−2", "above_valence_edge_in_hse06_ev": 1.82, "below_conduction_edge_in_hse06_ev": 3.06, "above_valence_edge_in_r2scan_ev": 1.0}, {"charges": "+1/−2", "above_valence_edge_in_hse06_ev": 1.93, "below_conduction_edge_in_hse06_ev": 2.95, "above_valence_edge_in_r2scan_ev": 1.09}], "vertical_levels": [{"from_charge": "+1", "to_charge": "0", "above_valence_edge_in_hse06_ev": 4.08, "below_conduction_edge_in_hse06_ev": 0.79}, {"from_charge": "−1", "to_charge": "−2", "above_valence_edge_in_hse06_ev": 3.43, "below_conduction_edge_in_hse06_ev": 1.45}, {"from_charge": "−2", "to_charge": "−1", "above_valence_edge_in_hse06_ev": 0.15, "below_conduction_edge_in_hse06_ev": 4.73}], "u_by_charge_in_hse06_ev": {"0": 0.05, "−1": -0.77}, "gained_by_the_glass_itself_in_hse06_ev": 0.01, "states_in_hse06": [{"charge": "+1", "unpaired_electrons": 1, "carriers": "on or beside the defect", "lowest_of_the_charges_tried_at_fermi_levels": "below 1.93 eV", "formation_energy_in_hse06_ev": -0.92, "formation_energy_in_r2scan_ev": -0.21, "correction_included_in_hse06_ev": 0.13, "bonds_of_the_added_O": "O at 1.30, Ta at 2.21 Å", "O_atoms_that_moved_over_1.2_angstrom_and_may_have_moved_the_defect": 1, "new_bonds_between_anions": ["O72–O106 at 1.30 Å"], "atoms_with_most_spin": [{"atom": "O106", "spin": 0.62}, {"atom": "O72", "spin": 0.38, "from_the_added_atom_angstrom": 1.3, "bonds": "O at 1.30, Ta at 2.10, Ta at 2.55 Å"}], "other_minima": [{"uncorrected_energy_over_this_in_hse06_ev": 0.84, "unpaired_electrons": 1}], "unpaired_electrons_tried_in_either_method": [1, 3], "starts": {"HSE06": 2, "r²SCAN": 27}, "largest_force_ev_per_angstrom": 0.021, "relaxed_positions_of_atoms_that_moved_over_0.15_angstrom": {"O6": [0.24, 5.4, 7.44], "O18": [-0.07, 7.21, 10.13], "O33": [4.32, 6.77, 5.45], "O52": [9.81, 5.72, 2.62], "O61": [9.77, 5.19, 8.9], "O64": [4.79, 1.43, 2.84], "O71": [3.57, 8.84, 7.39], "O72": [2.19, 6.32, 8.72], "Ta87": [8.05, 5.83, 9.73], "Ta95": [3.5, 7.02, 7.23], "Ta96": [-0.2, 5.57, 9.18], "O106": [3.16, 7.01, -1.45]}}, {"charge": "0", "unpaired_electrons": 0, "carriers": "on or beside the defect", "formation_energy_in_hse06_ev": 1.23, "formation_energy_in_r2scan_ev": 1.06, "bonds_of_the_added_O": "O at 1.43, Ta at 1.95 Å", "O_atoms_that_moved_over_1.2_angstrom_and_may_have_moved_the_defect": 1, "new_bonds_between_anions": ["O18–O106 at 1.43 Å"], "other_minima": [{"uncorrected_energy_over_this_in_hse06_ev": 0.19, "unpaired_electrons": 0}], "unpaired_electrons_tried_in_either_method": [0, 2], "starts": {"HSE06": 3, "r²SCAN": 22}, "largest_force_ev_per_angstrom": 0.015, "relaxed_positions_of_atoms_that_moved_over_0.15_angstrom": {"O1": [6.99, 5.45, 2.87], "O2": [3.71, 0.92, 8.35], "O5": [8.48, 11.09, 3.47], "O6": [0.11, 5.08, 7.29], "O8": [5.52, 2.3, 10.06], "O12": [8.81, 5.03, 0.36], "O15": [9.91, 8.53, 4.0], "O16": [7.2, 3.21, 1.31], "O17": [3.48, 3.05, 0.84], "O18": [-0.07, 7.18, 10.42], "O19": [7.9, 8.73, 1.83], "O21": [2.25, 10.29, 9.62], "O22": [5.51, 10.74, 3.09], "O26": [4.21, 1.66, 5.55], "O27": [5.21, 10.66, 8.64], "O29": [9.01, 3.08, 3.17], "O30": [5.8, 9.32, 0.39], "O32": [10.99, 0.87, 9.63], "O35": [10.71, 11.03, 2.23], "O36": [6.98, 1.3, 4.22], "O38": [1.92, 2.44, 3.44], "O40": [1.76, 1.15, 10.17], "O41": [7.7, 3.37, 7.12], "O42": [2.18, 0.56, 1.85], "O44": [5.62, 11.05, 6.0], "O46": [8.43, 2.13, 9.49], "O47": [9.41, 10.09, 0.39], "O48": [9.14, 7.78, 10.2], "O51": [7.82, 0.42, 7.51], "O52": [9.87, 5.76, 2.57], "O53": [6.83, 7.19, 10.17], "O57": [8.99, 1.14, 1.12], "O58": [0.18, 10.64, 0.32], "O60": [0.87, 10.58, 3.45], "O61": [10.03, 5.62, 8.89], "O62": [2.71, 8.76, 4.82], "O64": [4.7, 1.51, 2.87], "O65": [1.1, 0.62, 5.1], "O67": [11.69, 1.49, 1.4], "O68": [6.65, 0.23, 0.66], "O69": [10.48, 11.31, 6.65], "O73": [3.28, 11.23, 4.36], "O75": [7.59, 9.93, 9.2], "Ta76": [7.47, 8.86, 10.72], "Ta77": [8.41, 4.56, 2.16], "Ta78": [7.34, 1.87, 0.09], "Ta80": [9.34, 9.67, 2.56], "Ta81": [8.75, 2.0, 7.61], "Ta82": [6.7, 10.4, 7.51], "Ta85": [3.57, 2.92, 2.73], "Ta86": [1.74, 10.31, 5.07], "Ta87": [8.25, 5.98, 9.59], "Ta88": [5.21, 0.29, 4.44], "Ta90": [10.56, 0.32, 0.53], "Ta91": [0.76, 0.79, 3.13], "Ta98": [3.37, 10.58, 8.23], "Ta100": [3.67, 2.06, 10.09], "Ta101": [5.03, 10.7, 1.32], "Ta102": [10.84, 8.74, 10.59], "Ta105": [2.04, 11.03, 0.54], "O106": [1.01, 8.15, -0.1]}}, {"charge": "−1", "unpaired_electrons": 1, "carriers": "on or beside the defect", "formation_energy_in_hse06_ev": 3.43, "formation_energy_in_r2scan_ev": 2.33, "correction_included_in_hse06_ev": -0.05, "bonds_of_the_added_O": "Ta at 1.97, Ta at 2.04 Å", "O_atoms_that_moved_over_1.2_angstrom_and_may_have_moved_the_defect": 1, "atoms_with_most_spin": [{"atom": "O106", "spin": 0.66}, {"atom": "O58", "spin": 0.34, "from_the_added_atom_angstrom": 2.1, "bonds": "Ta at 2.05, Ta at 2.05, Ta at 2.26 Å"}], "other_minima": [{"uncorrected_energy_over_this_in_hse06_ev": 2.55, "unpaired_electrons": 1, "carriers": "some trapped elsewhere in the film"}], "unpaired_electrons_tried_in_either_method": [1], "starts": {"HSE06": 2, "r²SCAN": 21}, "largest_force_ev_per_angstrom": 0.044, "relaxed_positions_of_atoms_that_moved_over_0.15_angstrom": {"O1": [6.98, 5.48, 2.85], "O2": [3.73, 0.92, 8.36], "O3": [10.78, 0.99, 3.93], "O5": [8.46, 11.09, 3.44], "O8": [5.48, 2.31, 10.07], "O12": [8.82, 4.99, 0.37], "O15": [9.95, 8.55, 3.99], "O16": [7.14, 3.24, 1.34], "O17": [3.46, 3.02, 0.87], "O19": [7.87, 8.65, 1.88], "O21": [2.22, 10.25, 9.53], "O24": [2.39, 11.05, 6.77], "O26": [4.17, 1.67, 5.53], "O28": [0.26, 9.42, 6.15], "O29": [8.96, 3.07, 3.19], "O30": [5.87, 9.36, 0.39], "O32": [10.92, 0.99, 9.66], "O35": [10.71, 10.98, 2.19], "O36": [6.96, 1.26, 4.26], "O38": [1.93, 2.37, 3.37], "O39": [4.08, 0.19, 0.15], "O40": [1.72, 1.12, 10.16], "O41": [7.71, 3.37, 7.11], "O42": [2.04, 0.33, 1.83], "O44": [5.54, 11.04, 6.06], "O46": [8.38, 2.13, 9.48], "O47": [9.25, 10.14, 0.46], "O48": [9.19, 7.75, 10.23], "O49": [10.58, 8.2, 1.61], "O51": [7.82, 0.41, 7.49], "O52": [9.86, 5.72, 2.59], "O53": [6.86, 7.19, 10.19], "O57": [8.96, 1.19, 1.13], "O58": [-0.01, 10.75, 0.07], "O60": [0.72, 10.53, 3.61], "O61": [10.0, 5.55, 8.89], "O62": [2.7, 8.74, 4.77], "O64": [4.68, 1.47, 2.85], "O65": [1.12, 0.67, 5.11], "O67": [11.64, 1.48, 1.44], "O68": [6.62, 0.29, 0.68], "O69": [10.49, 11.31, 6.65], "O73": [3.24, 11.22, 4.32], "O75": [7.61, 9.87, 9.17], "Ta76": [7.51, 8.86, 10.76], "Ta78": [7.31, 1.9, 0.1], "Ta80": [9.31, 9.65, 2.54], "Ta81": [8.76, 2.0, 7.61], "Ta82": [6.71, 10.39, 7.53], "Ta85": [3.58, 2.9, 2.74], "Ta86": [1.75, 10.29, 5.11], "Ta87": [8.27, 5.96, 9.6], "Ta90": [10.52, 0.32, 0.53], "Ta91": [0.71, 0.74, 3.13], "Ta98": [3.41, 10.59, 8.21], "Ta100": [3.63, 1.99, 10.13], "Ta102": [10.95, 8.62, 10.55], "Ta105": [2.0, 10.84, 0.5], "O106": [1.05, 9.17, 0.91]}}, {"charge": "−2", "unpaired_electrons": 0, "lowest_of_the_charges_tried_at_fermi_levels": "above 1.93 eV", "formation_energy_in_hse06_ev": 4.86, "formation_energy_in_r2scan_ev": 3.05, "correction_included_in_hse06_ev": 0.0, "bonds_of_the_added_O": "Ta at 1.91, Ta at 1.92 Å", "O_atoms_that_moved_over_1.2_angstrom_and_may_have_moved_the_defect": 1, "unpaired_electrons_tried_in_either_method": [0], "starts": {"HSE06": 2, "r²SCAN": 10}, "largest_force_ev_per_angstrom": 0.018, "relaxed_positions_of_atoms_that_moved_over_0.15_angstrom": {"O1": [6.99, 5.49, 2.86], "O2": [3.73, 0.93, 8.37], "O3": [10.76, 0.99, 3.94], "O5": [8.42, 11.09, 3.47], "O8": [5.43, 2.29, 10.12], "O12": [8.83, 4.97, 0.37], "O15": [9.93, 8.55, 4.01], "O16": [7.13, 3.24, 1.36], "O17": [3.43, 3.0, 0.9], "O19": [7.89, 8.58, 1.91], "O21": [2.18, 10.31, 9.5], "O24": [2.41, 11.04, 6.76], "O26": [4.16, 1.68, 5.56], "O28": [0.27, 9.42, 6.17], "O29": [8.97, 3.08, 3.2], "O32": [10.86, 1.08, 9.67], "O35": [10.68, 10.99, 2.23], "O36": [6.95, 1.28, 4.27], "O37": [3.32, 9.82, 1.56], "O38": [1.92, 2.33, 3.36], "O39": [4.01, 0.12, 0.17], "O40": [1.66, 1.12, 10.16], "O41": [7.72, 3.38, 7.12], "O42": [1.97, 0.25, 1.8], "O44": [5.53, 11.06, 6.08], "O46": [8.3, 2.12, 9.48], "O47": [9.18, 10.16, 0.52], "O48": [9.19, 7.73, 10.26], "O49": [10.64, 8.26, 1.64], "O51": [7.83, 0.41, 7.49], "O52": [9.84, 5.76, 2.58], "O53": [6.84, 7.18, 10.2], "O57": [8.94, 1.18, 1.13], "O58": [-0.1, 10.8, 0.11], "O60": [0.71, 10.48, 3.6], "O61": [9.94, 5.44, 8.84], "O62": [2.73, 8.75, 4.79], "O64": [4.67, 1.48, 2.87], "O65": [1.09, 0.62, 5.1], "O67": [11.62, 1.47, 1.45], "O68": [6.56, 0.29, 0.74], "O69": [10.5, 11.31, 6.68], "O74": [10.7, 2.25, 7.56], "O75": [7.6, 9.85, 9.19], "Ta80": [9.27, 9.66, 2.56], "Ta81": [8.75, 2.01, 7.64], "Ta85": [3.57, 2.9, 2.76], "Ta86": [1.74, 10.28, 5.11], "Ta87": [8.3, 5.97, 9.62], "Ta90": [10.52, 0.31, 0.52], "Ta91": [0.71, 0.7, 3.12], "Ta93": [3.27, 2.42, 7.01], "Ta98": [3.41, 10.6, 8.21], "Ta99": [10.43, 9.38, 6.91], "Ta100": [3.59, 1.93, 10.17], "Ta101": [4.99, 10.67, 1.39], "Ta102": [11.05, 8.67, 10.62], "Ta105": [1.9, 10.67, 0.52], "O106": [1.21, 8.88, 0.62]}}]}